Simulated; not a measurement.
{"material": "Sc₃In on 6H-SiC(000-1)", "family": "contacts to silicon carbide", "design": {"semiconductor": "6H-SiC", "face": "(000-1)", "contact": "Sc3In"}, "name": "Sc₃In on 6H-SiC(000-1)", "semiconductor": "6H-SiC", "semiconductor_face": "(000-1)", "contact": "Sc3In", "contact_structure": "relaxed from COD 2310365", "contact_space_group": "P6_3/mmc", "spin": "none, so any magnetic order is left out", "terminating_element": null, "segregated_element": null, "method": "Periodic cells of alternating semiconductor and contact, each with two interfaces and its own orientation of the contact, which takes the strain. The learned potential PET-MAD chose each cell's endings and arrangement. Our DFT code then relaxed all but the semiconductor's middle in r²SCAN (PAW, 480 eV). A barrier joins r²SCAN's Fermi level to the bulk's HSE06 band edges through the electrostatic potential in that middle, with spin–orbit coupling in the valence edge. It is the named face's, and the interface energy is the mean of that face's and the opposite one's. The interface energy is against the bulk semiconductor and the strained contact, whose strain energy is the learned potential's, at the chemical potentials given, which are in the middle of any range that is left free, and against the pure element for any added atoms. That with no reservoir has each cell at the potentials that favour it least, of those that the two crystals allow. A relaxation has settled once its forces are under 0.12 eV/Å and the next step promises under 0.03 eV, or once they are under 0.35 eV/Å and two steps have gained under 0.03 eV.", "check_against_measurements": {"summary": "This method failed its comparison with measurements on such contacts. Against 8 published barriers of cleanly laid or reacted contacts on bare 6H-SiC, it was 0.39 eV off (root mean square), and 0.18 eV too high on average. Seven more, on oxygen-covered 3C-SiC, were 0.71 eV too low. Over all 15, the difference between two contacts was 0.51 eV off, which is worse than the 0.41 eV of predicting none, and had the right sign in only 12 of 23 pairs that differ by 0.2 eV or more. Most compounds, and interface energies, are unchecked. The calculated gaps are 0.11 to 0.14 eV under the measured ones in Hara's thesis (Kyoto University). So these values are this method's, and aren't known to be a real contact's.", "properties": {}}, "notes": ["on this polar face the barrier is rough, as the potential's slope in the semiconductor's middle is followed in a straight line to the face", "every interface is clean and at 0 K; the search lets the outer 3 to 4 Å of each crystal mix, which for a reactive metal can take up most or all of the contact, as that may be only 11 Å thick", "the search is short and can miss the lowest arrangement, and the barriers have no image lowering or band bending", "the k-mesh is shifted to leave out the zone's centre, so states at a band's very edge aren't sampled; a negative barrier means that the Fermi level lies in the band, and its size is rough", "VASP supplied the band edges' small steps from the k-mesh to the true extrema, and the spin–orbit shift", "the search could add or remove outer atoms, so the element that meets the contact needn't be the one that usually ends this face"], "electron_barrier_eV": 0.79, "hole_barrier_eV": 2.12, "hse06_band_gap_eV": 2.91, "interface_energy_J_per_m2": 0.32, "interface_energy_with_no_reservoir_J_per_m2": 0.44, "values_are": "means over the cells", "cells_without_a_result": 0, "barrier_standard_error_eV": 0.19, "barrier_standard_error_is": "from the 0.27 eV by which such a contact's cells usually scatter", "chemical_potentials_against_the_elements_eV": {"Si": -0.36, "C": -0.36, "Sc": -0.24, "In": -0.73}, "cells": [{"contact_face": "(0001)", "contact_strains_percent": [-4.4, -4.4], "area_angstrom2": 32.8, "formula": "C36In6Sc22Si36", "electron_barrier_eV": 0.68, "hole_barrier_eV": 2.23, "interface_energy_J_per_m2": 0.14, "rough_electron_barrier_at_the_opposite_face_eV": 0.82, "k_mesh": [6, 6, 1], "largest_force_eV_per_angstrom": 0.116, "relaxation_settled": true, "thickest_mixed_layer_angstrom": 0.0, "contact_atoms": 28, "contact_atoms_over_3.6_angstrom_from_the_semiconductors": 20, "structure_from_the_learned_potential": {"lattice_angstrom": [[6.153, 0.0, 0.0], [3.077, 5.329, 0.0], [0.009, -1.781, 40.676]], "species": ["Sc", "Sc", "Sc", "In", "In", "Sc", "Sc", "Sc", "Si", "Si", "Si", "Si", "C", "C", "C", "C", "Si", "Si", "Si", "Si", "C", "C", "C", "C", "Si", "Si", "Si", "Si", "C", "C", "C", "C", "Si", "Si", "Si", "Si", "C", "C", "C", "C", "Si", "Si", "Si", "Si", "C", "C", "C", "C", "Si", "Si", "Si", "Si", "C", "C", "C", "C", "Si", "Si", "Si", "Si", "C", "C", "C", "C", "Si", "Si", "Si", "Si", "C", "C", "C", "C", "Si", "Si", "Si", "Si", "C", "C", "C", "C", "Sc", "Sc", "Sc", "Sc", "In", "Sc", "Sc", "Sc", "In", "Sc", "Sc", "Sc", "In", "Sc", "Sc", "Sc", "In", "Sc", "Sc", "Sc"], "cartesian_positions_angstrom": [[1.537, 2.674, -15.32], [4.619, 2.674, -15.318], [3.076, 5.343, -15.32], [6.156, 5.339, -15.261], [3.078, 3.56, -12.832], [6.154, 3.564, -12.535], [1.546, 0.888, -12.531], [4.609, 0.89, -12.534], [6.154, 1.779, -10.388], [3.077, 1.807, -10.373], [7.716, 4.43, -10.373], [4.59, 4.427, -10.37], [1.539, 0.89, -9.792], [4.615, 0.892, -9.791], [6.154, 3.556, -9.79], [3.076, 3.555, -9.699], [1.538, 0.89, -7.875], [4.616, 0.891, -7.876], [6.154, 3.553, -7.874], [3.077, 3.554, -7.837], [6.154, 5.331, -7.267], [6.154, 0.009, -7.253], [7.686, 2.662, -7.253], [4.621, 2.663, -7.253], [0.001, 0.005, -5.349], [1.537, 2.664, -5.348], [6.155, 5.33, -5.354], [4.619, 2.664, -5.349], [4.615, 0.888, -4.724], [6.154, 3.554, -4.724], [1.54, 0.888, -4.724], [3.078, 3.553, -4.727], [4.615, 0.888, -2.831], [6.153, 3.553, -2.831], [1.538, 0.888, -2.831], [3.077, 3.553, -2.831], [3.077, 1.776, -2.204], [4.615, 4.441, -2.204], [6.153, 1.776, -2.204], [7.692, 4.441, -2.204], [3.077, 1.776, -0.317], [4.615, 4.441, -0.317], [6.153, 1.776, -0.317], [7.692, 4.441, -0.317], [0.0, 0.0, 0.307], [1.538, 2.664, 0.307], [6.153, 5.329, 0.307], [4.615, 2.664, 0.307], [0.0, 0.0, 2.2], [1.538, 2.664, 2.2], [6.153, 5.329, 2.2], [4.615, 2.664, 2.2], [3.077, 1.776, 2.831], [4.615, 4.441, 2.831], [6.153, 1.776, 2.831], [7.692, 4.441, 2.831], [3.077, 1.774, 4.714], [4.615, 4.439, 4.714], [6.153, 1.774, 4.714], [7.692, 4.439, 4.714], [4.614, 0.886, 5.35], [6.153, 3.55, 5.35], [1.539, 0.886, 5.35], [3.076, 3.55, 5.35], [6.152, 3.55, 7.222], [3.076, 3.55, 7.225], [1.537, 0.885, 7.224], [4.614, 0.885, 7.225], [-0.0, -0.004, 7.851], [1.536, 2.662, 7.858], [3.076, -0.005, 7.858], [4.615, 2.662, 7.858], [0.001, -0.002, 9.733], [7.687, 2.666, 9.741], [6.155, 5.321, 9.741], [4.622, 2.666, 9.741], [4.622, 0.883, 10.407], [1.533, 0.883, 10.408], [3.078, 3.558, 10.407], [6.154, 3.551, 10.437], [3.082, 1.773, 12.003], [4.612, 4.441, 12.105], [6.159, 1.765, 12.108], [7.703, 4.44, 12.107], [6.162, 3.557, 14.74], [4.609, 0.901, 14.755], [3.085, 3.538, 14.757], [1.562, 0.903, 14.758], [3.086, 1.779, 17.425], [7.69, 4.441, 17.403], [6.16, 1.792, 17.405], [4.632, 4.437, 17.406], [6.165, 3.557, 20.057], [4.618, 0.898, 20.06], [3.085, 3.548, 20.061], [1.556, 0.898, 20.063], [3.086, 1.78, 22.704], [7.691, 4.442, 22.706], [6.16, 1.794, 22.708], [4.634, 4.437, 22.708]]}, "structure_relaxed_in_r2scan": {"lattice_angstrom": [[6.153, 0.0, 0.0], [3.077, 5.329, 0.0], [0.005, -1.778, 40.726]], "species": ["Sc", "Sc", "Sc", "In", "In", "Sc", "Sc", "Sc", "Si", "Si", "Si", "Si", "C", "C", "C", "C", "Si", "Si", "Si", "Si", "C", "C", "C", "C", "Si", "Si", "Si", "Si", "C", "C", "C", "C", "Si", "Si", "Si", "Si", "C", "C", "C", "C", "Si", "Si", "Si", "Si", "C", "C", "C", "C", "Si", "Si", "Si", "Si", "C", "C", "C", "C", "Si", "Si", "Si", "Si", "C", "C", "C", "C", "Si", "Si", "Si", "Si", "C", "C", "C", "C", "Si", "Si", "Si", "Si", "C", "C", "C", "C", "Sc", "Sc", "Sc", "Sc", "In", "Sc", "Sc", "Sc", "In", "Sc", "Sc", "Sc", "In", "Sc", "Sc", "Sc", "In", "Sc", "Sc", "Sc"], "cartesian_positions_angstrom": [[1.554, 2.676, -15.337], [4.604, 2.679, -15.335], [3.081, 5.316, -15.335], [6.159, 5.335, -15.311], [3.071, 3.551, -12.925], [6.15, 3.566, -12.54], [1.547, 0.881, -12.539], [4.604, 0.884, -12.539], [6.153, 1.778, -10.362], [3.076, 1.789, -10.394], [7.701, 4.436, -10.394], [4.604, 4.436, -10.393], [1.537, 0.89, -9.766], [4.616, 0.89, -9.767], [6.153, 3.552, -9.766], [3.076, 3.553, -9.722], [1.537, 0.89, -7.869], [4.616, 0.89, -7.87], [6.153, 3.552, -7.869], [3.076, 3.553, -7.857], [6.153, 5.33, -7.254], [6.153, 0.004, -7.244], [7.688, 2.664, -7.243], [4.617, 2.664, -7.243], [-0.0, 0.002, -5.349], [1.537, 2.664, -5.349], [6.153, 5.33, -5.353], [4.616, 2.664, -5.349], [4.614, 0.888, -4.719], [6.153, 3.554, -4.719], [1.539, 0.888, -4.719], [3.077, 3.553, -4.721], [4.615, 0.888, -2.831], [6.153, 3.553, -2.831], [1.538, 0.888, -2.831], [3.077, 3.553, -2.831], [3.077, 1.776, -2.204], [4.615, 4.441, -2.204], [6.153, 1.776, -2.204], [7.692, 4.441, -2.204], [3.077, 1.776, -0.317], [4.615, 4.441, -0.317], [6.153, 1.776, -0.317], [7.692, 4.441, -0.317], [0.0, 0.0, 0.307], [1.538, 2.664, 0.307], [6.153, 5.329, 0.307], [4.615, 2.664, 0.307], [0.0, 0.0, 2.2], [1.538, 2.664, 2.2], [6.153, 5.329, 2.2], [4.615, 2.664, 2.2], [3.077, 1.776, 2.831], [4.615, 4.441, 2.831], [6.153, 1.776, 2.831], [7.692, 4.441, 2.831], [3.077, 1.776, 4.716], [4.615, 4.441, 4.717], [6.154, 1.776, 4.717], [7.692, 4.441, 4.717], [4.615, 0.889, 5.347], [6.154, 3.553, 5.347], [1.54, 0.889, 5.347], [3.077, 3.552, 5.347], [6.154, 3.553, 7.231], [3.077, 3.554, 7.233], [1.538, 0.888, 7.232], [4.616, 0.888, 7.233], [0.001, 0.0, 7.848], [1.537, 2.666, 7.859], [3.077, -0.002, 7.859], [4.617, 2.666, 7.859], [0.0, -0.0, 9.733], [7.687, 2.668, 9.748], [6.154, 5.323, 9.748], [4.62, 2.667, 9.748], [4.624, 0.884, 10.396], [1.532, 0.884, 10.396], [3.078, 3.562, 10.396], [6.154, 3.553, 10.43], [3.075, 1.775, 11.995], [4.613, 4.441, 12.1], [6.153, 1.773, 12.1], [7.692, 4.44, 12.104], [6.155, 3.552, 14.758], [4.581, 0.908, 14.745], [3.078, 3.512, 14.745], [1.574, 0.907, 14.746], [3.08, 1.776, 17.434], [7.673, 4.429, 17.382], [6.157, 1.808, 17.38], [4.645, 4.426, 17.381], [6.162, 3.556, 20.062], [4.598, 0.903, 20.066], [3.083, 3.528, 20.066], [1.559, 0.898, 20.064], [3.079, 1.776, 22.728], [7.672, 4.428, 22.738], [6.156, 1.811, 22.736], [4.648, 4.424, 22.736]]}}, {"contact_face": "(10-10)", "contact_strains_percent": [2.9, -4.4], "area_angstrom2": 32.8, "formula": "C36In6Sc18Si36", "electron_barrier_eV": 0.9, "hole_barrier_eV": 2.01, "interface_energy_J_per_m2": 0.49, "rough_electron_barrier_at_the_opposite_face_eV": 0.9, "k_mesh": [6, 4, 1], "largest_force_eV_per_angstrom": 0.097, "relaxation_settled": true, "thickest_mixed_layer_angstrom": 0.0, "contact_atoms": 24, "contact_atoms_over_3.6_angstrom_from_the_semiconductors": 16, "structure_from_the_learned_potential": {"lattice_angstrom": [[4.615, 2.664, 0.0], [-3.077, 5.329, 0.0], [0.138, 1.838, 38.956]], "species": ["Sc", "In", "In", "Sc", "Sc", "Sc", "Si", "Si", "Si", "Si", "C", "C", "C", "C", "Si", "Si", "Si", "Si", "C", "C", "C", "C", "Si", "Si", "Si", "Si", "C", "C", "C", "C", "Si", "Si", "Si", "Si", "C", "C", "C", "C", "Si", "Si", "Si", "Si", "C", "C", "C", "C", "Si", "Si", "Si", "Si", "C", "C", "C", "C", "Si", "Si", "Si", "Si", "C", "C", "C", "C", "Si", "Si", "Si", "Si", "C", "C", "C", "C", "Si", "Si", "Si", "Si", "C", "C", "C", "C", "Sc", "Sc", "Sc", "In", "In", "Sc", "Sc", "Sc", "Sc", "Sc", "In", "Sc", "Sc", "In", "Sc", "Sc", "Sc", "Sc"], "cartesian_positions_angstrom": [[-0.405, 5.101, -15.138], [1.123, 2.43, -15.07], [1.635, 6.282, -13.173], [3.051, 3.546, -12.584], [0.021, 3.577, -12.441], [-1.514, 6.229, -12.446], [0.029, 7.109, -10.38], [1.554, 4.468, -10.379], [-0.007, 1.775, -10.378], [-1.573, 4.422, -10.357], [0.0, 3.561, -9.789], [-1.533, 6.217, -9.789], [3.077, 3.556, -9.767], [1.532, 6.217, -9.715], [-1.535, 6.216, -7.876], [0.001, 3.558, -7.876], [3.078, 3.555, -7.865], [1.538, 6.218, -7.844], [1.538, 2.665, -7.264], [0.003, 0.006, -7.252], [-0.004, 5.328, -7.25], [-1.532, 2.666, -7.252], [-1.535, 2.665, -5.35], [-0.002, 5.328, -5.348], [0.002, 0.005, -5.349], [1.539, 2.666, -5.354], [1.539, 6.219, -4.726], [1.54, 0.891, -4.722], [3.077, 3.553, -4.723], [0.001, 3.552, -4.722], [1.538, 6.217, -2.831], [1.538, 0.888, -2.831], [3.077, 3.553, -2.831], [0.0, 3.553, -2.831], [0.0, 7.105, -2.204], [0.0, 1.776, -2.204], [1.538, 4.441, -2.204], [-1.538, 4.441, -2.204], [0.0, 7.105, -0.317], [0.0, 1.776, -0.317], [1.538, 4.441, -0.317], [-1.538, 4.441, -0.317], [-1.538, 2.664, 0.307], [0.0, 5.329, 0.307], [0.0, 0.0, 0.307], [1.538, 2.664, 0.307], [-1.538, 2.664, 2.2], [0.0, 5.329, 2.2], [0.0, 0.0, 2.2], [1.538, 2.664, 2.2], [0.0, 7.105, 2.831], [0.0, 1.776, 2.831], [1.538, 4.441, 2.831], [-1.538, 4.441, 2.831], [0.001, 7.103, 4.713], [0.0, 1.776, 4.719], [1.536, 4.437, 4.717], [-1.538, 4.439, 4.719], [1.536, 6.213, 5.344], [1.542, 0.888, 5.346], [3.075, 3.548, 5.345], [0.0, 3.551, 5.358], [1.533, 6.212, 7.222], [3.072, 3.545, 7.222], [-1.529, 6.219, 7.226], [-0.003, 3.548, 7.245], [0.014, 0.004, 7.823], [3.063, 5.318, 7.841], [1.539, 2.656, 7.877], [-0.003, 5.328, 7.878], [0.008, 0.001, 9.699], [3.025, 5.296, 9.727], [1.549, 2.695, 9.784], [0.036, 5.317, 9.784], [-0.047, 3.522, 10.39], [1.535, 6.258, 10.398], [3.113, 3.525, 10.398], [1.558, 0.896, 10.492], [-0.067, 1.792, 11.98], [-1.553, 4.369, 11.982], [3.106, 1.788, 12.164], [1.395, 4.35, 13.077], [-2.602, 5.595, 14.648], [-1.065, 2.931, 14.75], [2.034, 2.887, 15.553], [0.451, 5.633, 15.559], [-0.27, 1.572, 17.458], [-1.838, 4.296, 17.461], [-0.287, 6.928, 18.381], [1.255, 4.266, 18.38], [-2.6, 5.595, 20.27], [-1.056, 2.931, 20.248], [0.488, 5.566, 21.151], [2.002, 2.954, 21.155], [-1.805, 4.242, 23.117], [-0.292, 1.628, 23.117]]}, "structure_relaxed_in_r2scan": {"lattice_angstrom": [[4.615, 2.664, 0.0], [-3.077, 5.329, 0.0], [0.221, 1.893, 39.033]], "species": ["Sc", "In", "In", "Sc", "Sc", "Sc", "Si", "Si", "Si", "Si", "C", "C", "C", "C", "Si", "Si", "Si", "Si", "C", "C", "C", "C", "Si", "Si", "Si", "Si", "C", "C", "C", "C", "Si", "Si", "Si", "Si", "C", "C", "C", "C", "Si", "Si", "Si", "Si", "C", "C", "C", "C", "Si", "Si", "Si", "Si", "C", "C", "C", "C", "Si", "Si", "Si", "Si", "C", "C", "C", "C", "Si", "Si", "Si", "Si", "C", "C", "C", "C", "Si", "Si", "Si", "Si", "C", "C", "C", "C", "Sc", "Sc", "Sc", "In", "In", "Sc", "Sc", "Sc", "Sc", "Sc", "In", "Sc", "Sc", "In", "Sc", "Sc", "Sc", "Sc"], "cartesian_positions_angstrom": [[-0.426, 5.084, -15.154], [1.064, 2.392, -15.104], [1.63, 6.272, -13.25], [3.037, 3.531, -12.63], [0.009, 3.592, -12.439], [-1.502, 6.208, -12.44], [0.034, 7.121, -10.407], [1.568, 4.465, -10.407], [-0.0, 1.777, -10.374], [-1.564, 4.427, -10.367], [0.008, 3.562, -9.783], [-1.528, 6.221, -9.782], [3.089, 3.561, -9.745], [1.538, 6.218, -9.722], [-1.532, 6.22, -7.879], [0.005, 3.558, -7.879], [3.083, 3.557, -7.861], [1.542, 6.22, -7.856], [1.543, 2.668, -7.254], [0.009, 0.008, -7.244], [0.002, 5.331, -7.248], [-1.529, 2.67, -7.244], [-1.533, 2.667, -5.35], [0.001, 5.33, -5.351], [0.005, 0.004, -5.35], [1.541, 2.667, -5.353], [1.54, 6.219, -4.722], [1.541, 0.891, -4.719], [3.079, 3.554, -4.72], [0.002, 3.554, -4.719], [1.538, 6.217, -2.831], [1.538, 0.888, -2.831], [3.077, 3.553, -2.831], [0.0, 3.553, -2.831], [0.0, 7.105, -2.204], [0.0, 1.776, -2.204], [1.538, 4.441, -2.204], [-1.538, 4.441, -2.204], [0.0, 7.105, -0.317], [0.0, 1.776, -0.317], [1.538, 4.441, -0.317], [-1.538, 4.441, -0.317], [-1.538, 2.664, 0.307], [0.0, 5.329, 0.307], [0.0, 0.0, 0.307], [1.538, 2.664, 0.307], [-1.538, 2.664, 2.2], [0.0, 5.329, 2.2], [0.0, 0.0, 2.2], [1.538, 2.664, 2.2], [0.0, 7.105, 2.831], [0.0, 1.776, 2.831], [1.538, 4.441, 2.831], [-1.538, 4.441, 2.831], [-0.003, 7.103, 4.714], [-0.002, 1.775, 4.72], [1.534, 4.438, 4.718], [-1.54, 4.439, 4.72], [1.533, 6.215, 5.344], [1.539, 0.888, 5.346], [3.073, 3.548, 5.344], [-0.002, 3.551, 5.354], [1.528, 6.214, 7.229], [3.07, 3.544, 7.229], [-1.537, 6.216, 7.232], [-0.006, 3.547, 7.246], [0.008, 0.003, 7.842], [3.06, 5.318, 7.842], [1.535, 2.657, 7.872], [-0.007, 5.328, 7.872], [-0.015, -0.011, 9.731], [3.013, 5.29, 9.723], [1.54, 2.684, 9.772], [0.02, 5.317, 9.772], [-0.056, 3.518, 10.375], [1.52, 6.233, 10.393], [3.083, 3.525, 10.393], [1.549, 0.892, 10.466], [-0.092, 1.76, 11.951], [-1.596, 4.365, 11.951], [3.094, 1.783, 12.226], [1.381, 4.346, 13.123], [-2.567, 5.618, 14.658], [-1.038, 2.948, 14.692], [2.063, 2.923, 15.572], [0.491, 5.647, 15.574], [-0.235, 1.595, 17.469], [-1.806, 4.317, 17.47], [-0.259, 6.948, 18.404], [1.286, 4.287, 18.439], [-2.581, 5.607, 20.275], [-1.032, 2.948, 20.275], [0.52, 5.577, 21.201], [2.021, 2.979, 21.201], [-1.771, 4.27, 23.158], [-0.256, 1.647, 23.158]]}}], "notes_on_the_results": {"notes": ["the search could add or remove atoms at the chemical potentials given, as if from a reservoir, and the interface energy includes what that gained; had the two crystals been their only source, with pure elements left over, the same cells would give 0.44 J/m², or less if those elements reacted in turn"]}, "run_times": ["structure search with the learned potential PET-MAD, 2 runs (96 to 100 atoms): 561 to 627 s each on 16 vCPUs (AMD EPYC).", "r²SCAN relaxation in our DFT code, 2 runs (96 to 100 atoms): 75 to 127 s each on 16 vCPUs (AMD EPYC).", "r²SCAN single point in our DFT code (100 atoms): 298 s on 16 vCPUs (AMD EPYC).", "r²SCAN single point in our DFT code (96 atoms): 53 s on 16 vCPUs (AMD EPYC)."]}